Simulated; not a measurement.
{"formula": "La4Bi2S9", "space_group": "Pnma", "property": "self-trapping of a carrier as a small polaron", "of": {"carrier": "hole"}, "method": {"name": "r²SCAN+rVV10 supercell at one k-point, searched from several distortions in PBEsol, with the carrier's self-interaction avoided by taking its energy from an orbital of the distorted, neutral cell and its forces from a run with a twentieth of it, and corrected for the cell's size", "program": "VASP 6.6.1, with our DFT code for the permittivities, and pydefect 0.10.1 for the correction", "known_error": "In 34 cases in oxides and halides, of which only three were free holes, it agreed with measurement on whether a carrier traps itself."}, "notes": ["The values leave out spin–orbit coupling."], "caution": "The crystal's structure or ground state is in some doubt; see the notes after the results.", "structure": {"cell": {"a": 28.467, "b": 4.025, "c": 12.907}, "sites": [["La", "4c", 0.0509, 0.25, 0.2444], ["La", "4c", 0.1866, 0.25, 0.1124], ["La", "4c", 0.3075, 0.25, 0.9319], ["La", "4c", 0.3206, 0.25, 0.2674], ["Bi", "4c", 0.0606, 0.25, 0.5742], ["Bi", "4c", 0.4344, 0.25, 0.4445], ["S", "4c", 0.1341, 0.25, 0.9013], ["S", "4c", 0.1453, 0.25, 0.322], ["S", "4c", 0.1574, 0.25, 0.598], ["S", "4c", 0.2558, 0.25, 0.7358], ["S", "4c", 0.2687, 0.25, 0.469], ["S", "4c", 0.3881, 0.25, 0.6286], ["S", "4c", 0.4396, 0.25, 0.2115], ["S", "4c", 0.4602, 0.25, 0.9049], ["S", "4c", 0.4987, 0.25, 0.6119]], "relaxed_in": "r²SCAN+rVV10", "starting_structure": "a calculated one from the Materials Project"}, "values": {"trapping_energy_eV": null}, "ground_state": {"method": "r²SCAN+rVV10", "program": "our DFT code", "energy_above_hull_meV_per_atom": 13, "magnetic_order": "none"}, "notes_on_the_results": {"notes": ["The supercell has 180 atoms, and its images lie 12.1 Å apart. In that cell, at one mean-value k-point, away from Γ, VASP relaxed six starting distortions with PBEsol, and then with r²SCAN+rVV10 the two lowest that stayed localised. In r²SCAN+rVV10, at that k-point, the undistorted cell's highest filled orbital is 83% on S, 12% on La and 5% on Bi, counting only what lies within spheres about the atoms. The hole's level is the energy of the highest filled orbital of the distorted, neutral cell.", "Self-trapping energy: not settled, since not every starting structure's relaxation finished, and one that didn't might have led to the lowest state.", "In the lowest state whose relaxation finished in r²SCAN+rVV10, the hole costs 0.00 eV more than a free one at the valence-band top, and its level lies 0.49 eV above that edge. These numbers, and the structure below, are only for information and may be wrong.", "The carrier is shared by two S, which close from 3.32 to 2.99 Å and hold 31% and 25% of its orbital.", "These energies already include pydefect's correction for the cell's small size, mostly for the ions' polarisation beyond it. It lowers the hole's energy by 0.06 eV and deepens its level by 0.12 eV, but those parts depend on the supercell. The correction uses a high-frequency permittivity of 8.4 to 8.7 by axis, and a static permittivity of 23 to 30 by axis.", "The remaining notes are on the crystal's structure and ground state.", "Spin–orbit coupling narrows the gap in r²SCAN+rVV10 little, if at all. In our tests on such compounds of Pb, Bi or Po, that gap was typically 20 to 30% narrower than HSE06's, which may itself be too wide."]}, "run_times": {"this_property": ["Our DFT code, r²SCAN single point, 2 runs (60 atoms): 23 s (10 k-points) and 47 s (28 k-points) on 16 vCPUs (AMD EPYC).", "Our DFT code, r²SCAN single point with band energies, 2 runs (60 atoms, 10 k-points): 35 s (bands at 9 k-points) and 99 s (bands at 40 k-points) on 16 vCPUs (AMD EPYC).", "Our DFT code, r²SCAN DFPT Γ-point phonons, permittivity and Born charges with their ground state (60 atoms, 16 k-points, further k-points of its own for the field's response): 15 min on 16 vCPUs (AMD EPYC).", "pydefect, finite-size charge corrections, 8 runs: 5 to 26 s each on 4 vCPUs, summing to 1.7 min."]}}